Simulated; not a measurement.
{"formula": "LiHg2Br5", "space_group": "P1", "property": "spin–orbit splittings at the band edges", "method": {"name": "r²SCAN with spin–orbit coupling", "program": "dft", "known_error": "In our tests on 11 semiconductors with no atom heavier than tellurium, r²SCAN's split-off energies were typically 5% under the measured ones (in Carrier and Wei, arXiv:cond-mat/0403409), while its gaps are usually too narrow, and its spin splittings have had only one test against measurement (Sakano et al., arXiv:1205.3005)."}, "notes": ["The bands, and so the gap, were made self-consistent with spin–orbit coupling, with no atom moved.", "Coordinates of k are in the reciprocal axes of the conventional cell.", "The remaining notes are on the crystal's structure and ground state.", "The gap of a halide in r²SCAN+rVV10 is typically 25 to 35% too narrow, by our tests."], "caution": "The crystal's structure or ground state is in some doubt; see the notes after the results.", "structure": {"cell": {"a": 6.852, "b": 5.584, "c": 6.87, "alpha": 71.43, "beta": 82.86, "gamma": 69.11}, "sites": [["Li", "1a", 0, 0, 0], ["Hg", "1a", 0.5542, 0.5383, 1.0062], ["Hg", "1a", 0.9965, 0.5036, 0.4735], ["Br", "1a", 0.2317, 0.7646, 0.3548], ["Br", "1a", 0.352, 0.985, 0.7788], ["Br", "1a", 0.6208, 1.0626, 0.2229], ["Br", "1a", 0.7595, 0.2593, 0.6447], ["Br", "1a", 0.977, 0.5118, 0.0165]], "relaxed_in": "r²SCAN+rVV10", "starting_structure": "a calculated one from the Alexandria database"}, "values": {"r²SCAN_gap_without_the_coupling_eV": 2.35, "r²SCAN_gap_with_the_coupling_eV": 2.28, "valence_top_at": "near k = (0.21, 0.25, −0.27)", "conduction_bottom_at": "Γ", "valence_spin_splitting_meV": 87, "conduction_spin_splitting_meV": 0, "conduction_spin_splitting_coefficient_α_eV_Å": "under 0.05"}, "ground_state": {"method": "r²SCAN+rVV10", "program": "dft", "energy_above_hull_meV_per_atom": 53, "magnetic_order": "none"}, "notes_on_the_results": {"notes": ["Without the coupling, neither edge is a threefold level that lies clear of the other bands, so no split-off energy is given.", "Spins at the valence edge: the band's two branches lie 87 meV apart, with their spins roughly along [1 3 −2]. The edge is a valley away from the k-points at which time reversal makes them meet, so it has no linear coefficient. Of such points the band comes nearest to the edge at the zone-boundary point k = (0.5, 0.5, 0.5), 29 meV lower, near which its branches part by 2αk, with α of 0.23 eV Å roughly along [1 −2 3], 0.06 roughly along [1 −3 −1], and next to nothing at right angles to both.", "Spins at the conduction edge: the band's two branches lie within 1 meV of each other. Near Γ they have no splitting that is linear in k, or one with a coefficient under 0.05 eV Å. The fit gives about 0.040, which is too small to be resolved here.", "The remaining notes are on the crystal's structure and ground state.", "The crystal's relaxation moved far from the starting structure."]}, "run_times": {"this_property": ["r²SCAN single point, 2 runs (8 atoms): 18 s (48 k-points) and 44 s (168 k-points) on 4 vCPUs (Intel Xeon).", "r²SCAN single point with band energies (8 atoms, 48 k-points, bands at 189 k-points): 14 s on 16 vCPUs (Intel Xeon).", "r²SCAN single point with band energies, 2 runs (8 atoms, 48 k-points): 21 s (bands at 15 k-points) and 34 s (bands at 52 k-points) on 4 vCPUs (Intel Xeon).", "r²SCAN+SOC single point with band energies (8 atoms, 48 k-points, with a search for the band edges over many further k-points): 40 s on 16 vCPUs (Intel Xeon).", "Together these used 22 vCPU-minutes."]}}